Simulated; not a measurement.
{"formula": "Ti7Zn", "space_group": "I4/mmm", "property": "relaxed structure and formation energy", "method": {"name": "r²SCAN", "program": "dft", "known_error": "On alloys and other crystals with few anions or none in our tests, it missed measured formation enthalpies by 0.05 eV per atom and volumes by 1.5% on average. Its competing phases and elements may have used any of our builds. Put on one zero, their energies agreed within 0.13 meV per atom in nine of ten, but about one magnetic run in fifty ended in another state."}, "notes": ["A learned potential took the relaxation's first steps, and DFT finished it. No distortion of lower symmetry was looked for, except any that an order of spins or orbitals brings, so the crystal may be unstable against one.", "The hull is built from a list of measured and predicted phases of these elements, in the same method. Most of those were relaxed by a learned potential and then loosely by DFT, which in a few left the potential's cell as it was.", "In our tests the cohesive energies of 22 transition metals missed by 0.4 eV per atom on average, and a compound carries its elements' errors in proportion.", "The states at the Fermi level are averaged over about 0.1 eV.", "A label such as Ti1 counts that element's sites, in the structure's order.", "The formation energy is relative to ω-Ti (lower in r²SCAN than its usual form) and hcp Zn.", "Our list of phases has no other structure of this formula, so none was compared.", "r²SCAN can give a metal moments that are too large, or that the real one lacks, and can choose the wrong order."], "caution": "Some of these results are doubtful; see the notes after them.", "structure": {"cell": {"a": 4.064, "c": 16.296}, "sites": [["Ti", "2a", 0, 0, 0], ["Ti", "4e", 0, 0, 0.2485], ["Ti", "8g", 0, 0.5, 0.1243], ["Zn", "2b", 0, 0, 0.5]], "relaxed_in": "r²SCAN", "before_relaxation": {"source": "a calculated one from the Alexandria database", "space_group": "I4/mmm", "cell": {"a": 4.045, "c": 16.397}, "sites": [["Ti", "2a", 0, 0, 0], ["Ti", "4e", 0, 0, 0.25], ["Ti", "8g", 0, 0.5, 0.1243], ["Zn", "2b", 0, 0, 0.5]]}}, "values": {"formation_energy_eV_per_atom": -0.024, "energy_above_hull_meV_per_atom": 44, "cohesive_energy_eV_per_atom": 4.31, "band_gap_eV": 0.0, "states_at_fermi_level_per_eV_per_atom": 1.12, "unenhanced_sommerfeld_coefficient_mJ_per_K2_per_mol_of_atoms": 2.65, "density_g_per_cm3": 4.94, "volume_Å3_per_atom": 16.82, "magnetic_order": "antiferromagnetic", "kind_of_order_is_decided_in_this_method": true, "net_moment_μB_per_formula_unit": 0.0, "dimensions_of_bonding": 3, "is_polar": false, "nearest_neighbours_Å": {"Ti–Ti": 2.87, "Ti–Zn": 2.87}, "neighbours": {"Ti1": "8 Ti at 2.87 Å and 4 Zn at 2.87 Å [cuboctahedron]", "Ti2": "12 Ti (8 at 2.87 and 4 at 2.90 Å) [cuboctahedron]", "Ti3": "10 Ti (8 at 2.87 and 2 at 2.90 Å) and 2 Zn at 2.87 Å [cuboctahedron]", "Zn": "12 Ti at 2.87 Å [cuboctahedron]"}, "lowest_mixture_of_other_formulas": [{"formula": "Ti", "share_of_atoms": 0.625}, {"formula": "Ti2Zn", "space_group": "I4/mmm", "share_of_atoms": 0.375, "formation_energy_eV_per_atom": -0.18, "structure_is_from": "the Materials Project"}], "energy_above_that_mixture_meV_per_atom": 44}, "notes_on_the_results": {"notes": ["The relaxed crystal is itself among the listed phases, one from Alexandria.", "In its magnetic order, a distortion strains the crystal by up to 0.2%, which is averaged out in the structure that is given."]}, "run_times": {"relaxation_and_ground_state": ["The learned potential PET-MAD, first guess at the structure, which DFT may not use (8 atoms): 12 s on 4 vCPUs (AMD EPYC).", "r²SCAN single point, 14 runs: from 7 s (8 atoms, 288 k-points, light settings) to 40 s (8 atoms, 243 k-points, spin-polarised, light settings) on 4 vCPUs, summing to 4.5 min.", "r²SCAN single point, 3 runs (16 atoms, spin-polarised): from 19 s (144 k-points, light settings) to 44 s (400 k-points) on 16 vCPUs (AMD EPYC), summing to 89 s.", "r²SCAN relaxation, 3 runs: from 9 s (8 atoms, 400 k-points, 5 steps) to 44 s (16 atoms, 160 k-points, spin-polarised, 5 steps) on 16 vCPUs (AMD EPYC), summing to 67 s.", "r²SCAN single point with band energies (16 atoms, 400 k-points, bands at 233 k-points, spin-polarised): 60 s on 16 vCPUs (AMD EPYC).", "Together these used 76 vCPU-minutes."]}}